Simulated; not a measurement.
{"formula": "Pt2GaSi2", "space_group": "P6_3/mmc", "property": "orbital make-up of the electronic states", "method": {"name": "r²SCAN, with Löwdin's projections of the states", "program": "our DFT code", "known_error": "In our tests on 61 crystals, our DFT code and VASP agreed within 0.05 eV on a centre and 1 point on a share nine times in ten, but another choice of orbitals often changes a share by 10 to 60% of itself, and typically moves a centre by 0.1 eV, or by 0.3 for an early metal's d and 0.7 for a metal's p."}, "notes": ["Our DFT code projects the states on free atoms' orbitals, made orthogonal by Löwdin's method, and our own script averages over energy, so counts and shares are approximate.", "A shell's centre is the mean energy of the middle 80% of its filled states, over all its element's atoms, and its marks are the means around their 10% and 90% points. Its count includes its share of the bonds, so a formally empty shell has one too.", "Energies are from the Fermi level, and states are counted down to −12 eV, or −17 for Ga 4s, Ga 4p and Si 3p. A shell may have gaps between its marks, so its centre is a mean and needn't be a level. Weight in a distant band can pull a mark far out, and the centre too.", "Densities of states are of both spins, and are converged to about 5%, except beside narrow peaks and in dips. Those at the Fermi level are averaged over about 0.1 eV, so beside a steep edge they take in its tail.", "The rest of the states lies in shells that aren't named, such as most elements' outer s, or in no orbital, as between the atoms. Most metals' empty p shells aren't projected on, so their neighbours' counts and shares take in part of that weight.", "These states are calculated without spin–orbit coupling, which would split Pt 5d."], "structure": {"cell": {"a": 3.919, "c": 12.241}, "sites": [["Pt", "4f", "1/3", "2/3", 0.1343], ["Ga", "2b", 0, 0, 0.25], ["Si", "4f", "1/3", "2/3", 0.564]], "relaxed_in": "r²SCAN", "starting_structure": "a calculated one, made by putting other elements into a structure from the Materials Project or the Crystallography Open Database and relaxing it with the learned potential PET-OMat"}, "values": {"filled_shells": {"Pt 5d": {"electrons_per_atom": 8.9, "centre_eV": -4.71, "lower_mark_eV": -7.0, "upper_mark_eV": -2.7}, "Ga 4s": {"electrons_per_atom": 1.3, "centre_eV": -6.5, "lower_mark_eV": -9.3, "upper_mark_eV": -1.9}, "Ga 4p": {"electrons_per_atom": 2.2, "centre_eV": -3.79, "lower_mark_eV": -8.8, "upper_mark_eV": -0.7}, "Si 3p": {"electrons_per_atom": 2.6, "centre_eV": -4.88, "lower_mark_eV": -9.1, "upper_mark_eV": -0.9}}, "states_at_the_fermi_level_per_eV_per_atom": 0.27, "mean_states_per_eV_per_atom_in_ranges_from_the_fermi_level": {"−1.5 to 0 eV": 0.37, "−0.3 to 0 eV": 0.29, "0 to 0.3 eV": 0.27, "0 to 1.5 eV": 0.25}, "shares_at_the_fermi_level_percent": {"Si 3p": 36, "Pt 5d": 29, "Ga 4p": 16, "Ga 4s": 2, "the rest": 17}, "states_at_the_fermi_level_per_eV_per_atom_of_its_element": {"Pt 5d": 0.19, "Ga 4s": 0.033, "Ga 4p": 0.22, "Si 3p": 0.24}}, "ground_state": {"method": "r²SCAN", "program": "our DFT code", "energy_above_hull_meV_per_atom": 0, "magnetic_order": "none"}, "notes_on_the_results": {"notes": ["Within 1.5 eV of the Fermi level the density of states, per eV and atom and averaged over about 0.1 eV, is highest (0.44) at −1.15 eV. Within 1.5 eV of the Fermi level it is lowest (0.22) at +1.05 eV."]}, "run_times": {"this_property": ["Our DFT code, r²SCAN single point with density of states (10 atoms, 363 k-points, 2,166-point k-mesh for the density of states): 12 s on 16 vCPUs (AMD EPYC)."]}}